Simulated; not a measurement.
{"material": "amorphous SiO₂/largely crystalline HfO₂ with an oxide layer of 50% La and 50% Pr", "family": "dipole layers between amorphous silica and largely crystalline hafnia", "design": {"dopant": "Pr", "codopant": "La", "share": 50}, "added_cations_1e14_per_cm2": {"La": 3.63, "Pr": 3.63}, "method": "Learned potentials made this structure. NEP89 quenched the two films, and PET-MAD relaxed them, and then, with every mass set to 25 u, melted the middle of the stack at 5000 K, held it at 3200 K for 4.5 ps, cooled it to 1400 K in 9 ps and then to 100 K, and relaxed it. r²SCAN in our DFT code at 500 eV (PAW, Γ point, dipole correction) then relaxed it for up to 12 steps, towards 0.12 eV/Å. Atoms tagged 0 stayed where the potentials put them, and those tagged 2 moved as one body. The undoped stacks' and crystalline oxides' values were calculated beforehand in our DFT code, with the same PAW files. A threshold shift is the vacuum step of a blank, which is the same stack with a layer of HfO₂, less this stack's. The learned potential is poor for open 4f shells, so it melted La in place of Pr, and only the DFT relaxation tells the two apart. There Pr is trivalent, with its 4f electrons held in the core, so their levels are left out of the gap.", "check_against_measurements": "This method missed its check: for six elements, differences between mean shifts were 0.32 V off, where 0.25 was allowed and predicting no change gives 0.44. That supports a large change's direction, and not its size. The other quantities are unchecked. No measured shift was compared for Pr.", "limits": "There is no silicon channel, gate metal or fixed charge, and the layer was put at the interface by hand. The potentials have no explicit long-range electrostatics. PET-MAD's energies favour large dipoles more than r²SCAN's do, so it probably exaggerates differences between layers. The slab's free faces can set its gap. The melt's height is fixed by an assumed volume for each oxide, which the added thickness mostly repeats.", "note": "This is one small glass. Its step scatters from glass to glass by 0.6 to 1.2 V, depending on the layer, so only the mean of many is a prediction. A state's shares are as our DFT code divides it among the atoms, and another division would give other shares.", "caution": "Some of these results are doubtful; see the notes after them.", "zero_of_the_shifts": "The blank only adds HfO₂ to HfO₂, which should shift nothing, yet its vacuum step lies 0.26 ± 0.05 V from that of the stack with no layer, for an unknown cause. So the zero of these shifts is unsure by about that much, and those from the blank were mostly more negative than the measured ones.", "threshold_shift_of_all_cells_V": {"mean": -0.665, "standard_error": 0.074, "cells": 126, "mean_from_the_stack_with_no_layer": -0.4}, "r2SCAN": {"vacuum_step_hafnia_less_silica_eV": -1.082, "slab_gap_eV": 4.023, "highest_filled_state_shares": {"Si": 0.0, "O": 0.96, "Hf": 0.04, "La": 0.0, "Pr": 0.0}, "lowest_empty_state_shares": {"Si": 0.0, "O": 0.43, "Hf": 0.51, "La": 0.06, "Pr": 0.0}, "threshold_shift_V": -0.94, "largest_force_left_eV_per_angstrom": 0.1, "dopants": {"La": {"effective_coordination_number": 5.34, "oxygen_bond_angstrom": 2.435, "share_of_its_oxygens_on_Si": 0.41, "share_of_its_oxygens_on_Hf": 0.73}, "Pr": {"effective_coordination_number": 5.71, "oxygen_bond_angstrom": 2.441, "share_of_its_oxygens_on_Si": 0.57, "share_of_its_oxygens_on_Hf": 0.48}}, "Si_O_Si_bridges": 40, "oxygens_on_one_Si": 16, "O_O_bonds": 0}, "structure_from_the_learned_potentials": {"cell_angstrom": [10.5, 10.5, 30.0], "elements": "Si O Si O Si O Si Si O O O Si O Si O O O Si O O O O Si O Si O O O O Si O O O O O O Si Si Si Si Si O O O O O Si O O O O O O O O O Si O O O Si Si O O O Si O Si O O Si Si O O Hf Hf O O Hf O Hf O O O O Hf Hf O Hf O Hf O O Hf O O O O O Hf O Hf O O O O Hf O O O O Hf O O Hf O O Hf Hf O O Hf O Hf Hf O Hf O O O Hf O O O Hf O O O O O O Hf Hf O O La O La O O Pr La O Pr O O La O Pr O Pr O O O", "tags": "01010000111111011111110110011001001011101000011110000010000101001101001012122112212112211222111221112121111122121111221112221212122122122212122211111111111111111111", "positions_angstrom": [[3.743, 9.258, 7.491], [5.297, 3.565, 11.382], [0.996, 9.025, 6.649], [4.676, 1.159, 11.171], [5.669, 6.847, 7.657], [3.729, 0.395, 7.704], [1.188, 6.043, 6.33], [9.689, 3.949, 6.098], [10.069, 9.037, 12.48], [3.475, 7.753, 12.038], [9.563, 2.589, 13.845], [8.743, 1.313, 9.561], [1.376, 7.412, 10.397], [1.682, 4.067, 10.962], [6.398, 7.084, 9.082], [1.208, 7.034, 13.065], [5.876, 9.437, 12.116], [3.133, 5.673, 15.694], [0.452, 4.488, 9.995], [9.202, 0.04, 10.512], [6.522, 3.528, 14.52], [0.929, 3.501, 12.262], [3.985, 4.706, 6.451], [0.318, 0.904, 12.442], [4.359, 3.302, 17.24], [5.349, 4.508, 5.526], [6.988, 3.467, 7.359], [8.754, 2.63, 10.449], [3.75, 4.846, 20.889], [10.188, 5.199, 8.764], [9.614, 4.097, 7.726], [5.958, 3.027, 17.478], [8.946, 6.193, 9.049], [3.477, 3.138, 6.69], [2.52, 5.356, 11.439], [4.702, 2.614, 8.771], [5.675, 0.486, 12.337], [10.282, 7.685, 13.424], [4.447, 2.606, 10.394], [4.295, 1.884, 7.387], [0.539, 2.308, 13.259], [2.595, 9.152, 6.342], [4.532, 5.652, 7.702], [8.241, 4.316, 5.393], [0.747, 9.041, 8.26], [2.818, 2.979, 10.524], [2.18, 6.908, 11.742], [7.973, 7.896, 11.026], [1.362, 9.935, 10.572], [8.18, 1.117, 6.355], [0.695, 7.567, 5.983], [9.844, 1.242, 8.364], [0.072, 10.287, 6.161], [0.232, 5.026, 5.512], [9.156, 6.575, 12.999], [2.716, 5.594, 5.926], [6.854, 4.629, 6.208], [5.634, 1.477, 6.574], [7.288, 1.22, 8.766], [4.871, 0.67, 13.8], [9.772, 1.103, 6.713], [0.007, 10.208, 11.404], [5.046, 8.304, 7.154], [3.22, 8.6, 8.884], [7.44, 5.625, 11.184], [7.7, 6.71, 9.934], [6.85, 6.189, 6.718], [1.717, 8.733, 9.522], [0.929, 5.877, 7.941], [10.278, 2.436, 5.914], [7.711, 6.879, 12.309], [7.044, 1.832, 7.27], [9.135, 10.203, 18.474], [3.016, 3.12, 22.594], [9.879, 1.271, 17.492], [1.767, 6.612, 24.18], [5.87, 4.866, 24.604], [3.488, 5.035, 14.308], [5.39, 9.044, 19.377], [0.62, 4.862, 24.607], [1.768, 3.114, 24.18], [4.347, 8.402, 21.006], [8.265, 3.113, 22.595], [3.749, 7.841, 18.55], [8.179, 1.752, 16.328], [9.679, 8.362, 23.076], [7.017, 3.114, 24.181], [1.328, 0.436, 17.945], [5.593, 2.172, 19.651], [0.623, 8.362, 24.601], [4.43, 8.366, 23.076], [5.544, 10.116, 22.791], [6.82, 4.024, 20.2], [7.507, 3.714, 16.167], [1.854, 2.082, 14.196], [0.622, 1.364, 24.603], [8.264, 6.617, 22.594], [9.762, 1.366, 20.946], [9.382, 3.043, 18.543], [7.234, 6.001, 20.583], [3.063, 4.868, 24.553], [10.331, 6.621, 19.86], [0.293, 6.61, 22.791], [3.79, 2.913, 18.68], [7.35, 1.379, 20.158], [3.876, 7.112, 15.926], [8.642, 10.057, 20.406], [5.528, 6.451, 19.542], [0.295, 3.114, 22.79], [3.014, 10.113, 22.593], [7.184, 9.501, 15.271], [9.68, 4.862, 23.077], [0.967, 4.89, 19.292], [10.456, 7.015, 17.878], [5.218, 6.658, 17.491], [0.991, 2.818, 16.954], [8.314, 1.368, 24.552], [1.766, 10.112, 24.178], [0.334, 4.626, 17.367], [4.307, 1.642, 20.953], [1.637, 5.661, 16.238], [9.68, 1.365, 23.077], [5.872, 1.364, 24.606], [7.016, 6.615, 24.179], [8.635, 2.996, 20.4], [3.064, 8.364, 24.551], [3.39, 6.767, 20.42], [3.064, 1.366, 24.546], [6.711, 5.682, 16.667], [8.311, 4.865, 24.549], [4.43, 4.866, 23.077], [9.303, 4.962, 20.942], [8.315, 8.365, 24.553], [8.264, 10.116, 22.595], [2.023, 1.179, 16.072], [5.544, 3.115, 22.792], [3.015, 6.615, 22.594], [5.873, 8.367, 24.603], [7.054, 8.842, 20.319], [0.291, 10.113, 22.791], [5.308, 0.392, 18.636], [4.432, 1.364, 23.075], [7.018, 10.115, 24.182], [5.543, 6.616, 22.789], [8.308, 6.549, 19.131], [4.796, 8.318, 13.688], [4.007, 4.869, 16.958], [5.656, 0.303, 16.207], [9.675, 8.357, 20.9], [1.625, 7.495, 19.97], [7.8, 3.45, 12.266], [2.276, 3.073, 20.438], [0.101, 0.497, 15.716], [4.223, 3.067, 13.538], [10.0, 8.16, 14.932], [9.167, 4.884, 16.294], [8.444, 7.4, 16.612], [3.217, 10.071, 16.119], [8.784, 0.208, 14.218], [3.858, 2.356, 16.048], [1.781, 8.657, 17.574], [6.606, 6.95, 13.421], [7.091, 1.264, 12.579], [6.164, 8.399, 17.542]]}, "structure_after_r2SCAN": {"cell_angstrom": [10.5, 10.5, 30.0], "elements": "Si O Si O Si O Si Si O O O Si O Si O O O Si O O O O Si O Si O O O O Si O O O O O O Si Si Si Si Si O O O O O Si O O O O O O O O O Si O O O Si Si O O O Si O Si O O Si Si O O Hf Hf O O Hf O Hf O O O O Hf Hf O Hf O Hf O O Hf O O O O O Hf O Hf O O O O Hf O O O O Hf O O Hf O O Hf Hf O O Hf O Hf Hf O Hf O O O Hf O O O Hf O O O O O O Hf Hf O O La O La O O Pr La O Pr O O La O Pr O Pr O O O", "tags": "01010000111111011111110110011001001011101000011110000010000101001101001012122112212112211222111221112121111122121111221112221212122122122212122211111111111111111111", "positions_angstrom": [[3.743, 9.258, 7.491], [5.154, 3.553, 11.362], [0.996, 9.025, 6.649], [4.499, 1.139, 11.097], [5.669, 6.847, 7.657], [3.729, 0.395, 7.704], [1.188, 6.043, 6.33], [9.689, 3.949, 6.098], [10.087, 9.121, 12.477], [3.587, 7.684, 11.895], [9.299, 2.688, 13.598], [8.733, 1.344, 9.561], [1.358, 7.446, 10.398], [1.634, 4.095, 10.929], [6.398, 7.084, 9.082], [1.339, 7.182, 13.06], [5.781, 9.433, 12.008], [2.662, 5.714, 15.405], [0.387, 4.482, 10.002], [9.167, 0.038, 10.484], [6.08, 3.571, 14.366], [0.955, 3.581, 12.279], [3.985, 4.706, 6.451], [0.235, 1.014, 12.318], [3.874, 3.412, 17.013], [5.349, 4.508, 5.526], [6.988, 3.467, 7.359], [8.7, 2.648, 10.46], [3.04, 5.056, 20.565], [10.188, 5.199, 8.764], [9.614, 4.097, 7.726], [5.457, 3.169, 17.34], [8.946, 6.193, 9.049], [3.477, 3.138, 6.69], [2.502, 5.371, 11.346], [4.702, 2.614, 8.771], [5.489, 0.465, 12.25], [10.387, 7.786, 13.419], [4.334, 2.601, 10.355], [4.295, 1.884, 7.387], [0.317, 2.404, 13.162], [2.595, 9.152, 6.342], [4.532, 5.652, 7.702], [8.241, 4.316, 5.393], [0.747, 9.041, 8.26], [2.715, 2.971, 10.454], [2.23, 6.922, 11.691], [8.023, 7.944, 11.0], [1.37, 9.976, 10.553], [8.18, 1.117, 6.355], [0.695, 7.567, 5.983], [9.844, 1.242, 8.364], [0.072, 10.287, 6.161], [0.232, 5.026, 5.512], [9.313, 6.652, 12.932], [2.716, 5.594, 5.926], [6.854, 4.629, 6.208], [5.634, 1.477, 6.574], [7.288, 1.22, 8.766], [4.669, 0.608, 13.698], [9.772, 1.103, 6.713], [-0.003, 10.259, 11.354], [5.046, 8.304, 7.154], [3.22, 8.6, 8.884], [7.451, 5.696, 11.222], [7.712, 6.745, 9.929], [6.85, 6.189, 6.718], [1.719, 8.755, 9.522], [0.929, 5.877, 7.941], [10.278, 2.436, 5.914], [7.846, 6.945, 12.309], [7.044, 1.832, 7.27], [8.368, 10.438, 18.176], [2.269, 3.351, 22.27], [9.32, 1.412, 17.24], [1.02, 6.842, 23.857], [5.123, 5.097, 24.28], [3.093, 4.991, 14.09], [4.662, 9.22, 19.05], [-0.126, 5.093, 24.283], [1.021, 3.345, 23.857], [3.599, 8.618, 20.668], [7.518, 3.344, 22.271], [3.076, 7.906, 18.196], [7.64, 1.786, 15.974], [8.932, 8.593, 22.752], [6.27, 3.345, 23.857], [0.666, 0.417, 17.753], [4.93, 2.382, 19.462], [-0.124, 8.593, 24.277], [3.683, 8.597, 22.752], [4.797, 10.346, 22.467], [6.121, 4.245, 19.92], [7.022, 3.824, 16.041], [1.525, 2.153, 14.211], [-0.124, 1.595, 24.28], [7.517, 6.848, 22.27], [9.102, 1.63, 20.59], [8.522, 3.256, 18.102], [6.556, 6.232, 20.297], [2.316, 5.098, 24.229], [9.618, 6.805, 19.542], [-0.454, 6.841, 22.467], [3.165, 3.025, 18.388], [6.67, 1.596, 19.977], [3.368, 7.174, 15.594], [7.914, 10.264, 20.098], [4.865, 6.672, 19.274], [-0.452, 3.345, 22.466], [2.267, 10.344, 22.269], [6.986, 9.501, 15.077], [8.933, 5.093, 22.754], [0.237, 5.007, 19.062], [9.805, 6.989, 17.533], [4.658, 6.792, 17.236], [0.459, 2.918, 16.997], [7.567, 1.598, 24.228], [1.019, 10.343, 23.854], [-0.235, 4.796, 17.078], [3.559, 1.82, 20.664], [1.154, 5.688, 15.938], [8.933, 1.596, 22.753], [5.125, 1.595, 24.282], [6.269, 6.846, 23.856], [7.947, 3.229, 20.048], [2.318, 8.595, 24.227], [2.66, 6.963, 20.079], [2.317, 1.597, 24.222], [6.17, 5.795, 16.428], [7.564, 5.096, 24.225], [3.683, 5.096, 22.753], [8.58, 5.185, 20.627], [7.568, 8.596, 24.229], [7.517, 10.347, 22.271], [1.597, 1.267, 16.069], [4.797, 3.346, 22.468], [2.268, 6.846, 22.27], [5.126, 8.598, 24.28], [6.319, 9.066, 20.01], [-0.456, 10.344, 22.467], [4.719, 0.588, 18.395], [3.685, 1.595, 22.751], [6.271, 10.346, 23.858], [4.796, 6.847, 22.466], [7.612, 6.804, 18.832], [4.79, 8.286, 13.615], [3.508, 4.97, 16.715], [5.487, 0.443, 16.07], [8.955, 8.565, 20.582], [0.901, 7.677, 19.589], [7.478, 3.471, 12.183], [1.556, 3.218, 20.09], [-0.35, 0.698, 15.509], [3.845, 2.996, 13.438], [10.085, 8.235, 14.929], [8.662, 4.977, 15.885], [7.894, 7.462, 16.15], [2.67, 10.145, 15.981], [8.527, 0.278, 13.938], [3.485, 2.393, 15.846], [1.139, 8.658, 17.08], [6.83, 7.068, 13.515], [6.88, 1.273, 12.469], [5.496, 8.586, 17.197]]}, "notes_on_the_results": {"known_limit": "Where our DFT code holds a lanthanide's 4f shell in the core, it uses pslibrary's PAW files with an added f projector. That projector was set by agreement with VASP, so a repeat in VASP isn't wholly independent. "}, "run_times": ["melt and quench of 2 cells with the learned potential PET-MAD, 64 runs (164 atoms): 2,612 to 6,873 s each on 4 vCPUs (AMD EPYC, Intel Xeon).", "r²SCAN relaxation in our DFT code, 126 runs (164 atoms): 172 to 1,145 s each on 16 vCPUs (AMD EPYC, Intel Xeon).", "HSE06 single point in our DFT code, 4 runs (164 atoms): 485 to 807 s each on 16 vCPUs (AMD EPYC, Intel Xeon)."]}